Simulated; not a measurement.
{"formula": "NiPtS4", "space_group": "P2/m", "property": "band gap", "method": {"name": "HSE06, without phonons or spin–orbit coupling, but for the values that name the coupling", "program": "dft", "known_error": "In our tests on eight compounds of Cr, Fe, Co or Ni without moments, HSE06's gap was always wider than the measured one, by 0.5 to 2.3 eV, about as much as it lay above plain r²SCAN's."}, "notes": ["HSE06's band edges were sought on its k-mesh, at points where the ground state's bands lie at or near their edges, and where its own levels pointed to a narrower gap. So a place that symmetry doesn't fix is usually taken from those bands, and is only rough.", "The change that spin–orbit coupling makes to the gap is from HSE06 made self-consistent with it.", "Coordinates of k are in the reciprocal axes of the conventional cell."], "caution": "The crystal's structure or ground state is in some doubt; see the notes after the results.", "structure": {"cell": {"a": 5.929, "b": 3.426, "c": 5.8, "beta": 108.96}, "sites": [["Ni", "1a", 0, 0, 0], ["Pt", "1e", 0.5, 0.5, 0], ["S", "2m", 0.2484, 0, 0.7742], ["S", "2n", 0.2226, 0.5, 0.2168]], "relaxed_in": "r²SCAN+rVV10", "starting_structure": "a calculated one from the Alexandria database"}, "values": {"band_gap_eV": 0.42, "gap_type": "indirect", "valence_top_at": "near k = (0.23, 0.01, −0.09)", "conduction_bottom_at": "zone-boundary point k = (0.5, 0, −0.5)", "least_direct_gap_eV": 0.76, "least_direct_gap_at": "zone-boundary point k = (0.5, 0, −0.5)", "band_gap_with_spin_orbit_eV": 0.42, "least_direct_gap_with_spin_orbit_eV": 0.75}, "ground_state": {"method": "r²SCAN+rVV10", "program": "dft", "energy_above_hull_meV_per_atom": 84, "band_gap_eV": 0.0, "band_gap_with_spin_orbit_eV": 0.0, "magnetic_order": "none"}, "notes_on_the_results": {"notes": ["The remaining notes are on the crystal's structure and ground state.", "The ground state's bands, in r²SCAN+rVV10, touch or overlap only slightly, and that functional can close a real gap."]}, "run_times": {"this_property": ["HSE06 single point with band energies, 2 runs (6 atoms, 128 k-points): 16 s (bands at 2 k-points) and 16 s (bands at 5 k-points) on 16 vCPUs (AMD EPYC).", "HSE06 single point (6 atoms, 128 k-points): 13 s on 16 vCPUs (AMD EPYC).", "HSE06+SOC single point with band energies, 2 runs (6 atoms, 128 k-points): 72 s (bands at 1 k-point) and 97 s (bands at 5 k-points) on 16 vCPUs (AMD EPYC).", "Together these used 57 vCPU-minutes."]}}